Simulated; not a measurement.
{"formula": "Fe3Co2", "space_group": "I4/mmm", "property": "Bader charges", "method": {"name": "r²SCAN, with Bader's analysis of the density", "program": "our DFT code", "known_error": "In our tests on over 100 crystals, our DFT code's and VASP's mean charges of an element differed by 0.01 e in the median, and by about 0.3 e at most, in perchlorates, where our DFT code's match a calculation with all the electrons."}, "notes": ["Sites are numbered by element in the order of the structure's list, and are given only where an element's atoms differ by 0.05 e or more.", "A Bader charge is not an oxidation state: in a salt it's usually smaller, and in an alloy it also counts how the atoms share the space.", "Our own script averages the atoms' charges, and gives any maximum of the density on a bond between two like atoms of a non-metal or metalloid to those atoms.", "Electrons between the atoms, as in an electride, count as an atom's unless the density has a maximum there.", "The remaining notes are on the crystal's structure and ground state.", "r²SCAN puts the magnetic metals Cr, Fe and Co too low in energy beside many of their compounds, so one that has been made can seem unstable, most of all where that element is among its competing phases.", "r²SCAN can give a metal moments that are too large, or that the real one lacks, and can choose the wrong order."], "structure": {"cell": {"a": 2.835, "c": 14.321}, "sites": [["Fe", "2a", 0, 0, 0], ["Fe", "4e", 0, 0, 0.1976], ["Co", "4e", 0, 0, 0.4009]], "relaxed_in": "r²SCAN", "starting_structure": "a calculated one from the Alexandria database"}, "values": {"mean_charges_e": {"Fe": 0.17, "Co": -0.26}, "charges_of_unlike_sites_e": {"Fe1": 0.26, "Fe2": 0.13}, "mean_basin_volumes_Å3": {"Fe": 11.2, "Co": 11.9}}, "ground_state": {"method": "r²SCAN", "program": "our DFT code", "energy_above_hull_meV_per_atom": 3, "magnetic_order": "ferromagnetic"}, "run_times": {"this_property": ["Our DFT code, r²SCAN single point with Bader charges (5 atoms, 1,600 k-points, spin-polarised): 47 s on 4 vCPUs (AMD EPYC)."]}}